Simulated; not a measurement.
{"formula": "NiRh", "space_group": "C2", "property": "Bader charges", "method": {"name": "r²SCAN, with Bader's analysis of the density", "program": "our DFT code", "known_error": "In our tests on over 100 crystals, our DFT code's and VASP's mean charges of an element differed by 0.01 e in the median, and by about 0.3 e at most, in perchlorates, where our DFT code's match a calculation with all the electrons."}, "notes": ["A Bader charge is not an oxidation state: in a salt it's usually smaller, and in an alloy it also counts how the atoms share the space.", "Our own script averages the atoms' charges, and gives any maximum of the density on a bond between two like atoms of a non-metal or metalloid to those atoms.", "Electrons between the atoms, as in an electride, count as an atom's unless the density has a maximum there.", "The remaining notes are on the crystal's structure and ground state.", "r²SCAN can give a metal moments that are too large, or that the real one lacks, and can choose the wrong order."], "caution": "The crystal's structure or ground state is in some doubt; see the notes after the results.", "values": {"mean_charges_e": {"Ni": 0.17, "Rh": -0.17}, "mean_basin_volumes_Å3": {"Ni": 10.6, "Rh": 14.2}}, "structure": {"cell": {"a": 4.495, "b": 7.789, "c": 4.5, "beta": 109}, "sites": [["Ni", "2a", 0, 0, 0], ["Ni", "2a", 0, 0.3343, 0], ["Ni", "2b", 0, 0.4982, 0.5], ["Rh", "2a", 0, 0.6605, 0], ["Rh", "2b", 0, 0.1678, 0.5], ["Rh", "2b", 0, 0.8357, 0.5]], "relaxed_in": "r²SCAN", "starting_structure": "a calculated one from the Alexandria database"}, "ground_state": {"method": "r²SCAN", "program": "our DFT code", "energy_above_hull_meV_per_atom": 27, "magnetic_order": "ferromagnetic"}, "notes_on_the_results": {"notes": ["The remaining notes are on the crystal's structure and ground state.", "The ground state leaves out spin–orbit coupling, which is strong on Rh, and can change or remove the moments, and with them the order and any gap."]}, "run_times": {"this_property": ["Our DFT code, r²SCAN single point with Bader charges (6 atoms, 11×11×11 k-mesh, spin-polarised): 2.3 min on 16 vCPUs (Intel Xeon)."]}}